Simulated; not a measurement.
{"formula": "SrFeTeO6", "space_group": "C2", "property": "lattice thermal conductivity", "of": {"temperature_K": 600}, "method": {"name": "the phonons' Boltzmann equation with three-phonon, four-phonon and isotope scattering but none by spins, and wave-like tunnelling between branches, on forces from r²SCAN+U", "program": "The DFT code, phono3py 4.13 and FourPhonon 1.3, with our own scripts for the force constants", "known_error": "In our test of r²SCAN near 300 K on 44 crystals that are bonded in three dimensions, it lay typically 13% above single crystals' measured values and 50% above polycrystals', and one in ten was off by a factor of 2. None of those was a metal or a magnet, or held hydrogen."}, "notes": ["The crystal is taken as perfectly ordered, and any mixing of its elements on one kind of site, as in a solid solution, would usually lower the conductivity, and greatly if their masses differ widely.", "The conductivity is a mean over directions, for the perfect lattice as it is at 0 K, whether or not that survives to this temperature.", "The force constants were fitted to the forces in 158 randomly displaced supercells, with Born charges found by perturbation theory with PBEsol+U, on the crystal as relaxed in that, with a U of 3.5 eV on Fe.", "The forces are those of the ferromagnetic state that was calculated, at 0 K. Heat that the spins carry is left out, and so is their scattering of phonons. That scattering would lower the lattice's part, above all where the spins are disordered. In our test at 300 K, MnF₂, MnO and MnTe, and NiO and Fe₂O₃ with a U, came out at 0.7 to 1.4 times their measured conductivities, but Cr₂O₃ at 3.4 times.", "The strongest bonds set the cubic forces' share, which says little of a loosely held atom.", "The carriers' medians are weighted by the heat that each mode carries, and that of the free path needn't be the product of the other two. These medians follow whichever modes still carry the heat, so more scattering can raise them.", "Branches are counted from the lowest at each wavevector.", "The phonons' mesh has 1,386 wavevectors, and a listed mode's share of the heat is that of all its equivalent wavevectors together. The modes nearest Γ also stand for the longer waves that the mesh misses, so their shares, and those of the lowest frequencies, depend on the mesh.", "Tunnelling between branches is in the conductivity, and is left out of the shares of the heat and of the medians.", "An element's sites are numbered in the order in which the structure lists them.", "The heat capacity and the diffusivity too are the vibrations' alone.", "Wavevectors q are in the reciprocal axes of the conventional cell. After ≡ comes the shortest equivalent one.", "The values leave out spin–orbit coupling.", "The remaining notes are on the crystal's structure and ground state.", "In our tests on oxides, the gap in r²SCAN with a U missed measured ones by 0.5 eV on average, and was about as often too wide as too narrow.", "r²SCAN+U can choose the wrong magnetic order, or give one to a crystal that really has none."], "caution": "The crystal's structure or ground state is in some doubt; see the notes after the results.", "structure": {"cell": {"a": 5.253, "b": 8.723, "c": 5.397, "beta": 91.58}, "sites": [["Sr", "2a", 0, 0, 0], ["Fe", "2b", 0, 0.6714, 0.5], ["Te", "2b", 0, 0.3326, 0.5], ["O", "4c", 0.1162, 0.507, 0.6988], ["O", "4c", 0.1811, 0.1975, 0.714], ["O", "4c", 0.1918, 0.8162, 0.6903]], "relaxed_in": "r²SCAN+U (U = 2.5 eV on Fe)", "starting_structure": "a calculated one from the Open Quantum Materials Database"}, "values": {"conductivity_W_per_m_K": 3.2, "conductivity_by_axis_W_per_m_K": {"a": 3.8, "b": 3.7, "c": 2.1}, "isotopically_pure_conductivity_W_per_m_K": 3.2, "conductivity_in_100_nm_grains_W_per_m_K": 2.7, "conductivity_by_axis_within_one_100_nm_grain_W_per_m_K": {"a": 3.2, "b": 3.0, "c": 1.6}, "frequency_below_which_heat_is_carried_in_100_nm_grains_cm-1": {"50%": 76, "90%": 301}, "percent_of_heat_by_the_lowest_three_branches_in_100_nm_grains": 73, "lattice_thermal_diffusivity_mm2_per_s": 1.1, "isochoric_heat_capacity_MJ_per_m3_K": 2.78, "heat_carriers": {"median_free_path_nm": 11, "median_speed_km_per_s": 2.9, "median_lifetime_ps": 3.9, "percent_of_heat_capacity_that_carries_half_the_heat": 1.5}, "frequency_below_which_heat_is_carried_cm-1": {"50%": 70, "90%": 273}, "percent_of_heat_by_frequency_cm-1": {"0 to 50": 31, "50 to 100": 43, "100 to 150": 8, "150 to 200": 5, "200 to 250": 1, "250 to 300": 3, "300 to 350": 4, "over 350": 4}, "percent_of_heat_by_branch": {"1": 23, "2": 26, "3": 28, "4": 3, "5": 1, "6": 1, "7 to 27": 17}, "modes_that_carry_the_most_heat": [{"branch": 3, "at": "q = (0, 1/7, 0)", "equivalent_wavevectors": 2, "frequency_cm-1": 36, "speed_km_per_s": 6.6, "lifetime_ps": 31, "percent_of_heat": 3.6}, {"branch": 3, "at": "q = (1/11, 0, 0)", "equivalent_wavevectors": 2, "frequency_cm-1": 38, "speed_km_per_s": 6.5, "lifetime_ps": 18, "percent_of_heat": 2.2}, {"branch": 3, "at": "q = (0, 0, 1/9)", "equivalent_wavevectors": 2, "frequency_cm-1": 33, "speed_km_per_s": 4.6, "lifetime_ps": 27, "percent_of_heat": 2.1}, {"branch": 3, "at": "q = (1/11, 1/7, 0)", "equivalent_wavevectors": 4, "frequency_cm-1": 51, "speed_km_per_s": 6.3, "lifetime_ps": 10, "percent_of_heat": 2.1}, {"branch": 2, "at": "q = (0, 1/7, 1/9)", "equivalent_wavevectors": 4, "frequency_cm-1": 28, "speed_km_per_s": 3.5, "lifetime_ps": 16, "percent_of_heat": 1.1}, {"branch": 3, "at": "q = (0, 1/7, 1/9)", "equivalent_wavevectors": 4, "frequency_cm-1": 47, "speed_km_per_s": 5.8, "lifetime_ps": 5.4, "percent_of_heat": 1.0}, {"branch": 2, "at": "q = (1/11, 0, 1/9)", "equivalent_wavevectors": 2, "frequency_cm-1": 28, "speed_km_per_s": 3.0, "lifetime_ps": 37, "percent_of_heat": 1.0}, {"branch": 3, "at": "q = (1/11, 1/7, −1/9)", "equivalent_wavevectors": 4, "frequency_cm-1": 63, "speed_km_per_s": 6.0, "lifetime_ps": 5.2, "percent_of_heat": 0.9}], "heat_capacity_weighted_anharmonic_linewidth_percent_of_frequency": 3.4, "cubic_forces_at_classical_thermal_displacements_percent_of_harmonic": 21, "four_phonon_percent_of_heat_carrying_phonons_scattering": 9, "tunnelling_percent_of_conductivity": 11}, "ground_state": {"method": "r²SCAN+U", "program": "dft", "energy_above_hull_meV_per_atom": 17, "magnetic_order": "ferromagnetic", "kind_of_order_is_decided_in_this_method": false}, "notes_on_the_results": {"notes": ["The conductivity would be 9% higher without four-phonon scattering, and unchanged in the relaxation-time approximation.", "Our own correction for the longest sound waves, which phono3py's mesh samples poorly, gives 8% of the conductivity.", "The grains' walls are taken to scatter every phonon. The conductivity in grains includes 0.35 W/(m K) of tunnelling, which was calculated again with the walls' scattering added to the modes' widths. The values by axis within one grain include tunnelling.", "Tunnelling isn't calculated again for the mean values without four-phonon scattering and with one isotope of each element, but is held at 0.35 W/(m K).", "By the fitted force constants, the lowest optical mode at Γ is 124 cm⁻¹, moving the atoms mostly along a, with 73% of its kinetic energy on Sr, 12% on Te and 11% on O; and the lowest mode of the waves that double the cell, at q = (1, 0, 1/2) ≡ (0, 1, 1/2), is 30 cm⁻¹, with 36% of its kinetic energy on Sr, 29% on Te, 23% on O (14% on O2) and 12% on Fe. Under 40 cm⁻¹ the fit can be off by tens of cm⁻¹, and can hide a weak instability. A mode can be low because its atoms are heavy, so these shares needn't show which atom is held most loosely.", "A separate calculation of its harmonic spectrum, by frozen waves, found no imaginary mode at its own wavevectors.", "The remaining notes are on the crystal's structure and ground state.", "The magnetic order is undecided, since the lowest states are too close to rank with confidence.", "The gap depends on the order: in r²SCAN+U and on the same k-points, another state, with opposed spins and no net moment, has a gap that is 0.08 eV wider."]}, "run_times": {"this_property": ["Drawing of randomly displaced supercells: 1 s on 4 vCPUs (Intel Xeon).", "r²SCAN+U single point, 162 runs (spin-polarised): from 13 s (27 atoms, 50 k-points) to 3.9 min (45 atoms, 98 k-points) on 16 vCPUs, summing to 2.6 h.", "PBEsol+U single point, 10 runs (9 atoms, spin-polarised): from 11 s (45 k-points, light settings) to 55 s (300 k-points) on 4 vCPUs (Intel Xeon), summing to 4.3 min.", "PBEsol+U search for the lowest filling of the orbitals, 2 runs (9 atoms, 3×3×3 k-mesh, spin-polarised, light settings): 11 to 12 s each on 4 vCPUs (Intel Xeon).", "PBEsol+U relaxation (9 atoms, 144 k-points, spin-polarised, 9 steps): 29 s on 16 vCPUs (Intel Xeon).", "PBEsol+U single point with band energies (9 atoms, 300 k-points, bands at 271 k-points, spin-polarised): 31 s on 16 vCPUs (Intel Xeon).", "PBEsol+U single point with band energies, 2 runs (9 atoms, 300 k-points, spin-polarised): 43 s (bands at 38 k-points) and 70 s (bands at 22 k-points) on 4 vCPUs (Intel Xeon).", "PBEsol+U DFPT permittivity and Born charges with their ground state (9 atoms, 300 k-points, further k-points of its own for the field's response, spin-polarised): 1.7 min on 16 vCPUs (Intel Xeon).", "phono3py and FourPhonon, phonon Boltzmann transport with three-phonon scattering and randomly sampled four-phonon processes, after a fit of force constants to given forces (9 atoms, 1,386 three-phonon q-points): 7.5 min on 16 vCPUs (AMD EPYC).", "Together these used 45 vCPU-hours."]}}